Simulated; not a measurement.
{"formula": "La2Pd2Pt5Sb", "space_group": "P4/mbm", "property": "Bader charges", "method": {"name": "r²SCAN, with Bader's analysis of the density", "program": "our DFT code", "known_error": "In our tests on over 100 crystals, our DFT code's and VASP's mean charges of an element differed by 0.01 e in the median, and by about 0.3 e at most, in perchlorates, where our DFT code's match a calculation with all the electrons."}, "notes": ["Sites are numbered by element in the order of the structure's list, and are given only where an element's atoms differ by 0.05 e or more.", "A Bader charge is not an oxidation state: in a salt it's usually smaller, and in an alloy it also counts how the atoms share the space.", "Our own script averages the atoms' charges, and gives any maximum of the density on a bond between two like atoms of a non-metal or metalloid to those atoms.", "Electrons between the atoms, as in an electride, count as an atom's unless the density has a maximum there.", "The values leave out spin–orbit coupling."], "values": {"mean_charges_e": {"La": 1.67, "Pd": -0.25, "Pt": -0.64, "Sb": 0.36}, "charges_of_unlike_sites_e": {"Pt1": -0.58, "Pt2": -0.65}, "mean_basin_volumes_Å3": {"La": 18.9, "Pd": 15.4, "Pt": 20.5, "Sb": 20.7}}, "structure": {"cell": {"a": 9.677, "c": 4.098}, "sites": [["La", "4g", 0.1716, 0.6716, 0], ["Pd", "4g", 0.3718, 0.8718, 0], ["Pt", "2c", 0, 0.5, 0.5], ["Pt", "8j", 0.0579, 0.206, 0.5], ["Sb", "2a", 0, 0, 0]], "relaxed_in": "r²SCAN", "starting_structure": "a calculated one from the Alexandria database"}, "ground_state": {"method": "r²SCAN", "program": "our DFT code", "energy_above_hull_meV_per_atom": 64, "magnetic_order": "none"}, "run_times": {"this_property": ["Our DFT code, r²SCAN single point with Bader charges (20 atoms, 224 k-points): 31 s on 16 vCPUs (Intel Xeon)."]}}